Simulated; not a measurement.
{"formula": "Mg4Rh2GeSi", "space_group": "P-6m2", "property": "electric field gradients and quadrupole couplings", "method": {"name": "r²SCAN", "program": "dft", "known_error": "In our tests on 74 crystals, 83 quadrupole couplings of various elements lay typically 10% from the measured ones, and within 25% four times in five, though small ones can be far off."}, "notes": ["The gradients are for atoms at rest. Vzz is the tensor's principal value of largest size. A coupling is the size of eQVzz/h, for the isotope's tabulated quadrupole moment Q (Stone, IAEA, INDC(NDS)-0833, 2021). A site's number counts its element's sites in the structure's order."], "caution": "Some of these results are doubtful; see the notes after them.", "values": {"sites": {"Mg1": {"Vzz_1e21_V_per_m2": -0.1, "asymmetry": 0.0, "Vzz_axis": "along c (along its bonds to Mg and Rh)", "isotope": "25Mg", "quadrupole_coupling_size_MHz": 0.465, "highest_NQR_line_MHz": 0.14}, "Mg2": {"Vzz_1e21_V_per_m2": -0.23, "asymmetry": 0.0, "Vzz_axis": "along c (along its bonds to Mg and Rh)", "isotope": "25Mg", "quadrupole_coupling_size_MHz": 1.1, "highest_NQR_line_MHz": 0.331}, "Rh1": {"Vzz_1e21_V_per_m2": null}, "Rh2": {"Vzz_1e21_V_per_m2": null}, "Ge": {"Vzz_1e21_V_per_m2": 17.6, "asymmetry": 0.0, "isotope": "73Ge", "quadrupole_coupling_size_MHz": 83.2, "highest_NQR_line_MHz": 13.9}, "Si": {"Vzz_1e21_V_per_m2": 6.68, "asymmetry": 0.0}}}, "structure": {"cell": {"a": 4.217, "c": 8.827}, "sites": [["Mg", "2g", 0, 0, 0.3369], ["Mg", "2h", "1/3", "2/3", 0.1676], ["Rh", "1a", 0, 0, 0], ["Rh", "1d", "1/3", "2/3", 0.5], ["Ge", "1e", "2/3", "1/3", 0], ["Si", "1f", "2/3", "1/3", 0.5]], "relaxed_in": "r²SCAN", "starting_structure": "a calculated one from the Open Quantum Materials Database"}, "ground_state": {"method": "r²SCAN", "program": "dft", "energy_above_hull_meV_per_atom": 22, "magnetic_order": "none"}, "notes_on_the_results": {"notes": ["In 10²¹ V/m², Vzz comes out as −1.21 (asymmetry 0.00) at Rh1 and −0.95 (asymmetry 0.00) at Rh2. That isn't given as a value, since it changes much with the k-points.", "At Mg1, a coarser mesh of k-points changes the gradient by 18%.", "At Mg2, a coarser mesh of k-points changes the gradient by 7%.", "At Ge and Si, a coarser mesh of k-points may change the gradient by up to a quarter, or by 0.04 × 10²¹ V/m² where it is small."]}, "run_times": {"this_property": ["r²SCAN single point with electric field gradients (8 atoms, 3,610 k-points): 12 s on 16 vCPUs (AMD EPYC).", "r²SCAN single point with electric field gradients (8 atoms, 1,800 k-points): 33 s on 4 vCPUs (AMD EPYC).", "Together these used 5.4 vCPU-minutes."]}}